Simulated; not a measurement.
{"formula": "RhSn4", "space_group": "P3_121", "property": "Mössbauer parameters", "of": {"nucleus": "119Sn"}, "method": {"name": "r²SCAN", "program": "dft", "known_error": "In our tests its isomer shifts missed 27 measured ones by 0.12 mm/s on average, and its splittings were typically a quarter off, and too large for tin(II)."}, "notes": ["The parameters are for atoms at rest. The splitting has the sign of eQVzz, for the excited nucleus's tabulated quadrupole moment Q of −132 mb (Stone, IAEA, INDC(NDS)-0833, 2021). A site's number counts its element's sites in the structure's order.", "The isomer shift is against CaSnO₃ or SnO₂, from the density at the nucleus by a straight line that is fitted to measured shifts. How well it ranks similar crystals hasn't been tested.", "Spin–orbit coupling is left out, which can move the gradients at and beside Sn. In our tests it moved some heavy elements' by next to nothing, and Bi's in Bi₂Se₃ by over half.", "Where the asymmetry is near 1, the signs and Vzz's axis say little.", "The remaining notes are on the crystal's structure and ground state.", "r²SCAN puts grey tin, the reference for Sn, about 0.1 eV per atom too far below white tin, the metal (against the real difference in Mehl et al., arXiv:2010.07168). So a metal's formation energy can be about 0.1 eV too high for each Sn atom, as our fit to measured intermetallics also finds, with a wide scatter. That changes its energy above the hull only where elemental Sn is a competing phase."], "values": {"sites": {"Sn1": {"isomer_shift_mm_per_s": 2.4, "quadrupole_splitting_mm_per_s": -0.32, "Vzz_1e21_V_per_m2": 3.39, "asymmetry": 0.94, "Vzz_axis": "at 86° to its shortest bond (to Rh)"}, "Sn2": {"isomer_shift_mm_per_s": 2.19, "quadrupole_splitting_mm_per_s": 0.66, "Vzz_1e21_V_per_m2": -7.95, "asymmetry": 0.05, "Vzz_axis": "at 33° to its shortest bond (to Rh)"}, "Sn3": {"isomer_shift_mm_per_s": 2.3, "quadrupole_splitting_mm_per_s": -1.61, "Vzz_1e21_V_per_m2": 18.6, "asymmetry": 0.51, "Vzz_axis": "at 82° to its shortest bond (to Rh)"}}, "mean_isomer_shift_mm_per_s": 2.3}, "structure": {"cell": {"a": 6.833, "c": 8.653}, "sites": [["Rh", "3a", 0.3113, 0, "1/3"], ["Sn", "3b", 0.0828, 0, "5/6"], ["Sn", "3b", 0.627, 0, "5/6"], ["Sn", "6c", 0.2371, 0.497, 0.9322]], "relaxed_in": "r²SCAN", "starting_structure": "a calculated one from the Materials Cloud three-dimensional crystals database, as copied in the data set Massive Atomic Diversity"}, "ground_state": {"method": "r²SCAN", "program": "dft", "energy_above_hull_meV_per_atom": 25, "magnetic_order": "none"}, "notes_on_the_results": {"notes": ["By Löwdin's projections, Sn1's valence shell holds 1.52 s and 2.46 p electrons, of which the p orbital along the axis of Vzz holds 0.78 electrons, and the two across it 0.84 each on average; Sn2's valence shell holds 1.48 s and 2.52 p electrons, of which the p orbital along the axis of Vzz holds 0.91 electrons, and the two across it 0.81 each on average; Sn3's valence shell holds 1.51 s and 2.43 p electrons, of which the p orbital along the axis of Vzz holds 0.69 electrons, and the two across it 0.87 each on average. These counts move charge from anions to cations, so they compare only between sites with like neighbours, and to about 0.03 electron. So small an imbalance says little about the gradient. In a few test crystals an s electron was worth about +3.6 mm/s of shift, and a p electron −0.4."]}, "run_times": {"this_property": ["r²SCAN single point with electric field gradients, 2 runs (15 atoms): 17 s (288 k-points) and 20 s (800 k-points) on 16 vCPUs (AMD EPYC).", "r²SCAN single point (15 atoms, 288 k-points): 20 s on 16 vCPUs (AMD EPYC).", "Together these used 15 vCPU-minutes."]}}